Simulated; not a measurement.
{"formula": "Mg7(HPO4)4(PO4)2", "space_group": "P-1", "property": "orbital make-up of the electronic states", "method": {"name": "r²SCAN, with Löwdin's projections of the states", "program": "our DFT code", "known_error": "In our tests on 61 crystals, our DFT code and VASP agreed within 0.05 eV on a centre and 1 point on a share nine times in ten, but another choice of orbitals often changes a share by 10 to 60% of itself, and typically moves a centre by 0.1 eV, or by 0.3 for an early metal's d and 0.7 for a metal's p."}, "notes": ["Our DFT code projects the states on free atoms' orbitals, made orthogonal by Löwdin's method, and our own script averages over energy, so counts and shares are approximate.", "A shell's centre is the mean energy of the middle 80% of its filled states, over all its element's atoms, and its marks are the means around their 10% and 90% points. Its count includes its share of the bonds, so a formally empty shell has one too.", "What a shell has below the lowest energy that is counted, as in the 2s bands of N, O and F, is left out, so its count can be short.", "Energies are from the valence-band top, and states are counted down to −12 eV. A shell may have gaps between its marks, so its centre is a mean and needn't be a level. Weight in a distant band can pull a mark far out, and the centre too.", "The shares of the highest filled and the lowest empty state are means over any states that are degenerate with them. Those within 0.3 eV can differ, since a flatter band nearby can outweigh that state.", "The remaining notes are on the crystal's structure and ground state.", "The gap in r²SCAN is typically 20 to 30% too narrow, by our tests."], "caution": "Some of these results are doubtful; see the notes after them.", "values": {"filled_shells": {"H 1s": {"electrons_per_atom": 0.4, "centre_eV": -7.68, "lower_mark_eV": -9.2, "upper_mark_eV": -4.3}, "P 3p": {"electrons_per_atom": 1.1, "centre_eV": -5.18, "lower_mark_eV": -7.1, "upper_mark_eV": -2.7}, "O 2p": {"electrons_per_atom": 5.2, "centre_eV": -2.94, "lower_mark_eV": -6.6, "upper_mark_eV": -0.6}}, "shares_within_0.3_eV_of_the_valence_band_top_percent": {"O 2p": 98, "the rest": 1}, "shares_within_0.3_eV_of_the_conduction_band_bottom_percent": {"H 1s": 6, "O 2p": 3, "P 3p": 1, "the rest": 91}, "shares_of_the_highest_filled_state_percent": {"O 2p": 99, "the rest": 1}, "shares_of_the_lowest_empty_state_percent": {"H 1s": 6, "O 2p": 1, "P 3p": 1, "the rest": 93}}, "structure": {"cell": {"a": 6.425, "b": 7.84, "c": 9.431, "alpha": 104.58, "beta": 108.54, "gamma": 101.08}, "sites": [["Mg", "1a", 0, 0, 0], ["Mg", "2i", 0.0534, 0.7108, 0.5142], ["Mg", "2i", 0.2762, 0.8088, 0.2848], ["Mg", "2i", 0.3839, 0.4574, 0.1097], ["H", "2i", 0.1775, 0.875, 0.8064], ["H", "2i", 0.3657, 0.4192, 0.5621], ["P", "2i", 0.0891, 0.5815, 0.8281], ["P", "2i", 0.2276, 0.1465, 0.777], ["P", "2i", 0.4104, 0.2328, 0.372], ["O", "2i", 0.0193, 0.1762, 0.6622], ["O", "2i", 0.059, 0.5456, 0.6536], ["O", "2i", 0.1094, 0.7866, 0.9048], ["O", "2i", 0.1236, 0.5398, 0.1641], ["O", "2i", 0.2006, 0.9321, 0.7211], ["O", "2i", 0.2211, 0.1879, 0.9438], ["O", "2i", 0.2621, 0.05, 0.2408], ["O", "2i", 0.2672, 0.2976, 0.4753], ["O", "2i", 0.3073, 0.5382, 0.9144], ["O", "2i", 0.379, 0.7886, 0.5079], ["O", "2i", 0.4525, 0.2431, 0.7705], ["O", "2i", 0.4744, 0.385, 0.3078]], "relaxed_in": "r²SCAN", "starting_structure": "a measured one from the Crystallography Open Database"}, "ground_state": {"method": "r²SCAN", "program": "our DFT code", "energy_above_hull_meV_per_atom": 0, "magnetic_order": "none"}, "notes_on_the_results": {"notes": ["The rest of the states lies in shells that aren't named, such as most elements' outer s, or in no orbital, as between the atoms. At the conduction-band bottom it is so large that the named shells are a poor description. Most metals' empty p shells aren't projected on, so their neighbours' counts and shares take in part of that weight."]}, "run_times": {"this_property": ["Our DFT code, r²SCAN single point with density of states (41 atoms, 60 k-points, 560-point k-mesh for the density of states): 2.0 min on 16 vCPUs (AMD EPYC)."]}}